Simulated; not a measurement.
{"formula": "Zr2Ru5GaB2", "space_group": "P4/mbm", "property": "Bader charges", "method": {"name": "r²SCAN, with Bader's analysis of the density", "program": "our DFT code", "known_error": "In our tests on over 100 crystals, our DFT code's and VASP's mean charges of an element differed by 0.01 e in the median, and by about 0.3 e at most, in perchlorates, where our DFT code's match a calculation with all the electrons."}, "notes": ["Sites are numbered by element in the order of the structure's list, and are given only where an element's atoms differ by 0.05 e or more.", "A Bader charge is not an oxidation state: in a salt it's usually smaller, and in an alloy it also counts how the atoms share the space.", "Our own script averages the atoms' charges, and gives any maximum of the density on a bond between two like atoms of a non-metal or metalloid to those atoms.", "Electrons between the atoms, as in an electride, count as an atom's unless the density has a maximum there."], "values": {"mean_charges_e": {"Zr": 1.7, "Ru": -0.59, "Ga": 0.26, "B": -0.36}, "charges_of_unlike_sites_e": {"Ru1": -0.5, "Ru2": -0.61}, "mean_basin_volumes_Å3": {"Zr": 12.2, "Ru": 16.2, "Ga": 12.3, "B": 7.7}}, "structure": {"cell": {"a": 9.319, "c": 3.07}, "sites": [["Zr", "4g", 0.1751, 0.6751, 0], ["Ru", "2c", 0, 0.5, 0.5], ["Ru", "8j", 0.0708, 0.2155, 0.5], ["Ga", "2a", 0, 0, 0], ["B", "4g", 0.3754, 0.8754, 0]], "relaxed_in": "r²SCAN", "starting_structure": "a calculated one from the Alexandria database"}, "ground_state": {"method": "r²SCAN", "program": "our DFT code", "energy_above_hull_meV_per_atom": 0, "magnetic_order": "none"}, "run_times": {"this_property": ["Our DFT code, r²SCAN single point with Bader charges (20 atoms, 324 k-points): 18 s on 16 vCPUs (AMD EPYC)."]}}